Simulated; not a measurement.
{"formula": "Ir3Ga", "space_group": "I4/mmm", "property": "Mössbauer parameters", "of": {"nucleus": "193Ir"}, "method": {"name": "r²SCAN", "program": "dft", "known_error": "These runs use's own PAW data, which differ from the ground state's."}, "notes": ["Spin–orbit coupling is left out, which can move the gradients at and beside Ir. In our tests it moved some heavy elements' by next to nothing, and Bi's in Bi₂Se₃ by over half."], "values": {"sites": {"Ir1": {"isomer_shift_mm_per_s": -0.12, "quadrupole_splitting_mm_per_s": -0.8, "Vzz_1e21_V_per_m2": -5.18, "asymmetry": 0, "Vzz_axis": "along c"}, "Ir2": {"isomer_shift_mm_per_s": -0.47, "quadrupole_splitting_mm_per_s": 2.05, "Vzz_1e21_V_per_m2": 13.3, "asymmetry": 0, "Vzz_axis": "along c"}}, "mean_isomer_shift_mm_per_s": -0.35}, "structure": {"cell": {"a": 3.888, "c": 7.491}, "sites": [["Ir", "2a", 0, 0, 0], ["Ir", "4d", 0, 0.5, 0.25], ["Ga", "2b", 0, 0, 0.5]], "relaxed_in": "r²SCAN", "starting_structure": "a calculated one from the Alexandria database"}, "ground_state": {"method": "r²SCAN", "program": "dft", "energy_above_hull_meV_per_atom": 67, "magnetic_order": "none"}, "notes_on_the_results": {"notes": ["The parameters are for atoms at rest. Velocities are for the γ ray of 73 keV. The splitting has the sign of eQVzz, for the ground level's tabulated quadrupole moment Q of +751 mb (Stone, IAEA, INDC(NDS)-0833, 2021). A site's number counts its element's sites in the structure's order.", "By Löwdin's projections in the DFT code, Ir1's d orbitals hold 7.85 electrons, and dxy + dx²−y² − (dxz + dyz)/2 − dz² is +0.08, with z along the axis of Vzz; Ir2's d orbitals hold 7.98 electrons, and dxy + dx²−y² − (dxz + dyz)/2 − dz² is −0.02, with z along the axis of Vzz. These counts move charge from anions to cations, so they compare only between sites with like neighbours, and to about 0.03 electron. A positive imbalance makes Vzz more positive, but uneven p orbitals, which aren't counted, often outweigh it.", "The isomer shift is against Ir metal, from the density at the nucleus by a straight line that is fitted to the measured shifts of 7 sites. So few sites make the known error itself unsure, and five of them are complex ions, which we calculated in salts of our own choice.", "The remaining notes are on the crystal's structure and ground state.", "Spin–orbit coupling takes the ground state's density of states at the Fermi level from 0.45 to 0.54 per eV per atom."]}, "run_times": {"this_property": ["r²SCAN single point with electric field gradients (4 atoms, 18,000 k-points): 1.7 min on 4 vCPUs (Intel Xeon).", "r²SCAN single point with electric field gradients on a coarser k-mesh as a check (4 atoms, 6,615 k-points): 25 s on 4 vCPUs (Intel Xeon).", "r²SCAN single point (4 atoms, 3,888 k-points): 21 s on 4 vCPUs (AMD EPYC).", "Together these used 9.7 vCPU-minutes."]}}